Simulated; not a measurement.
{"formula": "Ta3Nb4W4", "space_group": "C2/m", "property": "Bader charges", "method": {"name": "r²SCAN, with Bader's analysis of the density", "program": "our DFT code", "known_error": "In our tests on over 100 crystals, our DFT code's and VASP's mean charges of an element differed by 0.01 e in the median, and by about 0.3 e at most, in perchlorates, where our DFT code's match a calculation with all the electrons."}, "notes": ["Sites are numbered by element in the order of the structure's list, and are given only where an element's atoms differ by 0.05 e or more.", "A Bader charge is not an oxidation state: in a salt it's usually smaller, and in an alloy it also counts how the atoms share the space.", "Our own script averages the atoms' charges, and gives any maximum of the density on a bond between two like atoms of a non-metal or metalloid to those atoms.", "Electrons between the atoms, as in an electride, count as an atom's unless the density has a maximum there.", "The values leave out spin–orbit coupling."], "values": {"mean_charges_e": {"Ta": 0.27, "Nb": 0.43, "W": -0.63}, "charges_of_unlike_sites_e": {"Ta1": 0.15, "Ta2": 0.34, "Nb1": 0.53, "Nb2": 0.32, "W1": -0.77, "W2": -0.49}, "mean_basin_volumes_Å3": {"Ta": 16.6, "Nb": 15.4, "W": 19.2}}, "structure": {"cell": {"a": 29.063, "b": 4.589, "c": 2.824, "beta": 93.42}, "sites": [["Ta", "2a", 0, 0, 0], ["Ta", "4i", 0.3624, 0, 0.9144], ["Nb", "4i", 0.1831, 0, 0.4614], ["Nb", "4i", 0.4534, 0, 0.622], ["W", "4i", 0.0919, 0, 0.7193], ["W", "4i", 0.272, 0, 0.1826]], "relaxed_in": "r²SCAN", "starting_structure": "a calculated one from the Alexandria database"}, "ground_state": {"method": "r²SCAN", "program": "our DFT code", "energy_above_hull_meV_per_atom": 36, "magnetic_order": "none"}, "run_times": {"this_property": ["Our DFT code, r²SCAN single point with Bader charges (11 atoms, 480 k-points): 22 s on 16 vCPUs (AMD EPYC)."]}}